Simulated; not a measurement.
{"formula": "FeScTeO6", "space_group": "P4_2nm", "property": "effective masses", "method": {"name": "r²SCAN+U without spin–orbit coupling or phonons, as the bare bands' conductivity masses, averaged over each edge's carriers at 300 K", "program": "The DFT code and BoltzTraP2 26.3.1"}, "notes": ["A carrier's mass is the harmonic mean over directions.", "The distance to the next band is the least at one k-point, among the states within 0.1 eV of the edge.", "The masses are averaged over magnetic domains.", "The moments are held in their order, which a real crystal may have lost at 300 K. Another order, even of nearly the same energy, can halve or double a heavy mass.", "These masses can depend strongly on the U, and with the same U two codes differed by a quarter in one of our tests. Real carriers in such a crystal may hop as small polarons, which are left out.", "The remaining notes are on the crystal's structure and ground state.", "In our tests on oxides, the gap in r²SCAN with a U missed measured ones by 0.5 eV on average, and was about as often too wide as too narrow.", "r²SCAN+U can choose the wrong magnetic order, or give one to a crystal that really has none."], "caution": "Some of these results are doubtful; see the notes after them.", "structure": {"cell": {"a": 4.687, "c": 9.28}, "sites": [["Fe", "2a", 0, 0, 0], ["Sc", "2a", 0, 0, 0.3291], ["Te", "2a", 0, 0, 0.6646], ["O", "4c", 0.186, 0.186, 0.8241], ["O", "4c", 0.1942, 0.1942, 0.5103], ["O", "4c", 0.2079, 0.2079, 0.1609]], "relaxed_in": "r²SCAN+U (U = 2.5 eV on Fe)", "starting_structure": "a calculated one from the Alexandria database"}, "values": {"electron_mass_mₑ": 4.1, "electron_masses_by_direction_mₑ": {"in the ab plane": 17, "along c": 1.6}, "electron_density_of_states_mass_mₑ": 8.1, "effective_density_of_conduction_states_at_300_K_per_cm3": 5.8e+20, "distance_to_the_next_conduction_band_of_its_spin_eV": 0.05, "hole_mass_mₑ": 2.0, "hole_masses_by_direction_mₑ": {"in the ab plane": 1.9, "along c": 2.2}, "hole_density_of_states_mass_mₑ": 1.9, "effective_density_of_valence_states_at_300_K_per_cm3": 6.6e+19, "distance_to_the_next_valence_band_of_its_spin_eV": 0.29}, "ground_state": {"method": "r²SCAN+U", "program": "dft", "energy_above_hull_meV_per_atom": 18, "magnetic_order": "antiferromagnetic"}, "notes_on_the_results": {"notes": ["The magnetic cell is twice as large as the crystal's primitive cell. That folds the bands, so the next band can be the same one, brought from another wavevector."], "on_the_method": {"known_error": "We have no test on magnets or on bands as narrow as its electrons', whose masses depend strongly on the functional and the U, and whose real carriers often hop as small polarons."}}, "run_times": {"this_property": ["r²SCAN+U single point with band energies, 7 runs (36 atoms, 96 k-points, spin-polarised): from 54 s (bands at 1 k-point) to 6.0 min (bands at 320 k-points) on 16 vCPUs (AMD EPYC), summing to 24 min.", "BoltzTraP2, band interpolation and Boltzmann transport (36 atoms, 20 bands, 589 irreducible k-points): 35 s on 4 vCPUs (AMD EPYC).", "Together these used 6.5 vCPU-hours."]}}